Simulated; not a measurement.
{"formula": "Cu2ZnIn2S5", "space_group": "Cm", "property": "point defect", "of": {"defect": "Zn on Cu's site", "site": ["Cu", "2a", 0, 0, 0]}, "method": {"name": "HSE06 supercell at one k-point, with the atoms held where r²SCAN left them after a search in PBEsol, and corrected for its size", "program": "VASP 6.6.1, with our DFT code for the band gap and the permittivities, and pydefect 0.10.1 for the correction"}, "notes": ["Only the nearest neighbours are listed, so longer bonds may be left out.", "A shallow level's depth isn't the hybrid's own, since the model takes its mass and permittivity from the study in r²SCAN.", "The remaining notes are on the crystal's structure and ground state.", "r²SCAN puts Cu's and Ag's filled d levels too high, so such a compound's gap is typically 0.6 to 1.1 eV too narrow, and can close."], "caution": "Some of these results are doubtful; see the notes after them.", "structure": {"cell": {"a": 20.263, "b": 3.91, "c": 5.477, "beta": 105.68}, "sites": [["Cu", "2a", 0, 0, 0], ["Cu", "2a", 0.1998, 0, 0.2017], ["Zn", "2a", 0.4062, 0, 0.4154], ["In", "2a", 0.5965, 0, 0.6031], ["In", "2a", 0.8025, 0, 0.8183], ["S", "2a", 0.1005, 0, 0.3269], ["S", "2a", 0.3004, 0, 0.5311], ["S", "2a", 0.4963, 0, 0.7749], ["S", "2a", 0.7001, 0, 0.98], ["S", "2a", 0.9073, 0, 0.1755]], "relaxed_in": "r²SCAN", "starting_structure": "a calculated one from the Materials Project"}, "values": {"host_band_gap_eV": 1.16, "stable_charges": [1, 0], "transition_levels": [{"charges": "+1/0", "above_valence_band_eV": 1.14, "below_conduction_band_eV": 0.02, "kind": "shallow donor"}]}, "ground_state": {"method": "r²SCAN", "program": "our DFT code", "energy_above_hull_meV_per_atom": 12, "magnetic_order": "none"}, "notes_on_the_results": {"notes": ["Charges from +1 to −1 were calculated, in a supercell of 50 atoms whose images lie 9.5 Å apart. There, at one mean-value k-point, away from Γ, VASP relaxed twelve defect structures with PBEsol, and then, with r²SCAN, the best at each charge that the defect held. A relaxation stops, often at its first step in the second functional, once it is predicted to gain under 4 meV more in the first or 8 meV in the second, and that gain is counted. One that runs out of steps may have up to 50 meV left. The size correction (after Kumagai and Oba) uses a static permittivity of 10.5 to 10.9 by axis, from our DFT code's perturbation theory with r²SCAN. That functional gives this crystal a direct gap of only 0.32 eV, so the permittivity is a rough one, from a coarse k-mesh that avoids the points of high symmetry. Of two sites it is on the one that is lowest at a charge of +1, by 0.25 eV in PBEsol. Its other charges were started only there, and on another site its levels may differ.", "VASP then ran HSE06 on two of the defect's structures and on the perfect cell, with the atoms held. Those are the states that were stable in r²SCAN or might become so, and the hybrid hasn't tested any other charge. The valence-band top is the perfect cell's highest level, moved by r²SCAN's step from its k-point to the true top, and the gap of 1.2 eV is HSE06's by our DFT code.", "As the Fermi level rises through the gap, the defect's charge goes from +1 to 0. (+1/0) is shallow: no deeper state of its electron was found, and a hydrogen-like model with a calculated band mass of 0.14 free-electron masses binds it by roughly 0.017 eV. No negative state was found to be stable in the gap.", "Counting from the valence-band top, the study from r²SCAN's energies, in the same gap, has (+1/0) shallow, about 0.017 eV from the conduction-band bottom by a hydrogen-like model.", "At a charge of +1, it has 4 S at 2.34 to 2.39 Å, where Cu had 4 S at 2.30 to 2.33 Å."], "on_the_method": {"known_error": "This sort of defect wasn't checked systematically, but donors' levels deeper than 0.1 eV were 0.3 eV from measured ones on average, and anion vacancies' 0.5 eV."}}, "run_times": {"this_property": ["Our DFT code, r²SCAN single point (10 atoms, 48 k-points): 11 s on 4 vCPUs (Intel Xeon 6975P-C).", "Our DFT code, HSE06 single point (10 atoms, 100 k-points): 2.9 min on 16 vCPUs (AMD EPYC).", "Our DFT code, r²SCAN single point with band energies (10 atoms, 100 k-points, bands at 4 k-points): 15 s on 4 vCPUs (AMD EPYC).", "Our DFT code, r²SCAN DFPT permittivity and Born charges with their ground state (10 atoms, 48 k-points): 2.2 min on 16 vCPUs (AMD EPYC).", "Our DFT code, r²SCAN DFPT Γ-point phonons with their ground state (10 atoms, 48 k-points): 14 min on 16 vCPUs (AMD EPYC).", "pydefect, finite-size charge corrections, 15 runs: 2 to 3 s each on 4 vCPUs, summing to 37 s.", "Its runs, timed or not, include those on the perfect crystal, and the semilocal search for the defect's structures."]}}